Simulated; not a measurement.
{"formula": "C16H12MnN2O4", "space_group": "P-1", "property": "relaxed structure and formation energy", "method": {"name": "r²SCAN+rVV10", "program": "dft", "known_error": "On molecular and organic crystals with hydrogen in our tests, none with a Hubbard U, it put 14 formation energies 0.1 eV per atom below their measured enthalpies, and made volumes 5% too small, on average. Its competing phases and elements may have used one too. Put on one zero, their energies agreed within 0.13 meV per atom in nine of ten, but about one magnetic run in fifty ended in another state."}, "notes": ["The hull is built from a list of measured and predicted phases of these elements, in the same method. Most of those were relaxed by a learned potential and then loosely by DFT, which in a few left the potential's cell as it was.", "In our tests the cohesive energies of 22 transition metals missed by 0.4 eV per atom on average, and a compound carries its elements' errors in proportion.", "The formation energy leaves out zero-point energy, which matters with so much hydrogen.", "An organic compound can lie far above the hull and still keep, since its bonds change only over high barriers.", "The groups are judged by their atoms' distances, and leave out bonds to metals.", "A label such as H1 counts that element's sites, in the structure's order.", "The formation energy is relative to N₂ molecules, H₂ molecules, antiferromagnetic δ-Mn (lower in r²SCAN+rVV10 than its usual form), graphite and O₂ molecules.", "Our list of phases has no other structure of this formula, so none was compared.", "Its gap is called direct or indirect in the zone of the magnetic cell, which is twice as large as the crystal's primitive cell and folds its bands.", "Without a U, the gap in r²SCAN+rVV10 of a compound with moments on an open d shell can be several times too narrow.", "r²SCAN+rVV10 can choose the wrong magnetic order, or give one to a crystal that really has none."], "structure": {"cell": {"a": 4.914, "b": 7.838, "c": 9.495, "alpha": 69.05, "beta": 79.76, "gamma": 74.23}, "sites": [["N", "2i", 0.0412, 0.8127, 0.8503], ["H", "2i", 0.0746, 0.5218, 0.5915], ["H", "2i", 0.136, 0.7397, 0.3512], ["H", "2i", 0.2514, 0.5176, 0.1716], ["H", "2i", 0.2754, 0.3137, 0.0172], ["H", "2i", 0.3557, 0.9262, 0.7035], ["H", "2i", 0.3944, 0.1827, 0.5214], ["Mn", "1a", 0, 0, 0], ["C", "2i", 0.059, 0.607, 0.6619], ["C", "2i", 0.1216, 0.415, 0.2068], ["C", "2i", 0.1286, 0.3068, 0.1175], ["C", "2i", 0.2203, 0.8297, 0.7248], ["C", "2i", 0.2317, 0.7355, 0.623], ["C", "2i", 0.3385, 0.7696, 0.3529], ["C", "2i", 0.4111, 0.7751, 0.4806], ["C", "2i", 0.5027, 0.8167, 0.2027], ["O", "2i", 0.2487, 0.1601, 0.8092], ["O", "2i", 0.3783, 0.8282, 0.0924]], "relaxed_in": "r²SCAN+rVV10", "before_relaxation": {"source": "a measured one from the Crystallography Open Database", "space_group": "P-1", "cell": {"a": 4.935, "b": 8.107, "c": 9.52, "alpha": 70.44, "beta": 79.56, "gamma": 76.14}, "sites": [["N", "2i", 0.0326, 0.8158, 0.8487], ["H", "2i", 0.0679, 0.5362, 0.6041], ["H", "2i", 0.1641, 0.7343, 0.3589], ["H", "2i", 0.2314, 0.5005, 0.1741], ["H", "2i", 0.2571, 0.3176, 0.0303], ["H", "2i", 0.3267, 0.9141, 0.6983], ["H", "2i", 0.425, 0.1937, 0.5243], ["Mn", "1a", 0, 0, 0], ["C", "2i", 0.0586, 0.6072, 0.6645], ["C", "2i", 0.12, 0.4144, 0.2038], ["C", "2i", 0.1308, 0.3057, 0.1168], ["C", "2i", 0.2082, 0.8328, 0.7218], ["C", "2i", 0.2245, 0.7362, 0.6229], ["C", "2i", 0.3313, 0.7715, 0.3526], ["C", "2i", 0.4032, 0.7762, 0.4786], ["C", "2i", 0.4955, 0.8207, 0.2015], ["O", "2i", 0.258, 0.1552, 0.8089], ["O", "2i", 0.3719, 0.8335, 0.0922]]}}, "values": {"formation_energy_eV_per_atom": -0.261, "energy_above_hull_meV_per_atom": 219, "cohesive_energy_eV_per_atom": 5.28, "band_gap_eV": 1.16, "gap_is_direct": false, "least_direct_gap_eV": 1.17, "density_g_per_cm3": 1.78, "volume_Å3_per_atom": 9.35, "magnetic_order": "antiferromagnetic", "kind_of_order_is_decided_in_this_method": true, "net_moment_μB_per_formula_unit": 0.0, "covalent_groups_of_non_metals_per_formula_unit": {"C8H6NO2": 2}, "dimensions_of_bonding": 2, "is_polar": false, "nearest_neighbours_Å": {"H–C": 1.08, "C–O": 1.26, "C–C": 1.34, "N–C": 1.34, "Mn–O": 2.1}, "neighbours": {"N": "2 C at 1.34 Å (118° apart) and 1 Mn at 2.33 Å", "H1, H2, H3, H4, H5 and H6": "1 C at 1.08 to 1.09 Å", "Mn": "4 O (2 at 2.10 and 2 at 2.18 Å) and 2 N at 2.33 Å [MnO₄N₂ octahedron, angles 84 to 96°]", "C1, C2, C6 and C7": "1 H at 1.08 to 1.09 Å and 2 C at 1.34 to 1.48 Å (C–C–C 119 to 126°)", "C3 and C4": "1 H at 1.08 Å, 1 N at 1.34 Å and 1 C at 1.39 to 1.40 Å (N–C–C 123 to 124°)", "C5": "3 C (2 at 1.40 and 1 at 1.46 Å)", "C8": "2 O at 1.26 and 1.27 Å (124° apart) and 1 C at 1.48 Å", "O1 and O2": "1 C at 1.26 to 1.27 Å and 1 Mn at 2.10 to 2.18 Å (C–O–Mn 131 to 133°)"}, "lowest_mixture_of_other_formulas": [{"formula": "C", "share_of_atoms": 0.45}, {"formula": "NH3·H2O", "space_group": "Pbca", "share_of_atoms": 0.4, "formation_energy_eV_per_atom": -0.675}, {"formula": "MnO(OH)", "space_group": "P2_1/c", "share_of_atoms": 0.114, "formation_energy_eV_per_atom": -1.754, "structure_is_from": "the Materials Project"}, {"formula": "CH4", "space_group": "I-43m", "share_of_atoms": 0.036, "formation_energy_eV_per_atom": -0.258, "structure_is_from": "the Materials Project"}], "energy_above_that_mixture_meV_per_atom": 219}, "measured": ["Measured at an unlisted temperature: a = 4.935 Å, b = 8.107 Å, c = 9.520 Å, α = 70.44°, β = 79.56° and γ = 76.14° (Mondal et al., Dalton Transactions, 2008; COD 7003314). The relaxed volume is 5.5% smaller. In the measured cell, the relaxed fractional coordinates put every atom but H within 0.07 Å of its measured place, and every H within 0.22 Å. A measured place of H is often rough, above all where it was found with X-rays, which hardly see H and put it too near the atom that it is bonded to.", "Measured: volume 9.89 Å³/atom (293 K, diffraction)."], "notes_on_the_results": {"notes": ["DFT reaches this structure both by itself and after a learned potential has taken the relaxation's first steps. No distortion of lower symmetry was looked for, except any that an order of spins or orbitals brings, so the crystal may be unstable against one.", "Its volume ends 5% smaller than in the measured structure from which it began. The calculation leaves out thermal and zero-point expansion.", "The strongest bonds, judged by their lengths, form layers, and the shortest contact between those is H–H at 2.16 Å. Between atoms other than H it is C–C at 3.14 Å."]}, "run_times": {"relaxation_and_ground_state": ["The learned potential PET-OMat, first guess at the structure, which DFT may not use (35 atoms): 15 s on 4 vCPUs (Intel Xeon).", "r²SCAN+rVV10 single point, 13 runs (spin-polarised): from 10 s (35 atoms, 30 k-points) to 17 s (70 atoms, 24 k-points, light settings) on 16 vCPUs (AMD EPYC), summing to 2.7 min.", "r²SCAN+rVV10 relaxation, 6 runs (spin-polarised): from 12 s (35 atoms, 36 k-points, 2 steps) to 1.9 min (70 atoms, 72 k-points, 6 steps) on 16 vCPUs (AMD EPYC), summing to 4.0 min.", "r²SCAN+rVV10 single point with band energies, 3 runs (70 atoms, 72 k-points, spin-polarised): from 55 s (bands at 30 k-points) to 81 s (bands at 69 k-points) on 16 vCPUs (AMD EPYC), summing to 3.2 min.", "Together these used 2.7 vCPU-hours."]}}